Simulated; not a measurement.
{"formula": "AuAt", "space_group": "C2/m", "property": "one free layer's structure and bands, and the energy to peel it off the crystal", "method": {"name": "r²SCAN+rVV10, with HSE06 for the gap that is marked so", "program": "dft", "known_error": "In our tests its exfoliation energies lay within the wide scatter of measurements for three crystals and 35% under the one measurement for a fourth, the gaps of 11 monolayers were on average a fifth narrower than tunnelling spectra give on a substrate (which itself narrows them), and the ionisation energies of three dichalcogenides were within 0.15 eV of the usual values on a substrate, so that with the narrow gaps their affinities came out 0.4 to 0.6 eV too large, while wide-gap BN's ionisation energy was 1.5 eV too small. Those tests were all without HSE06."}, "notes": ["Here k is in the reciprocal vectors of the layer's cell.", "The layer's other figures leave out spin–orbit coupling.", "The layer was relaxed with about 14 Å of vacuum between its images, keeping its symmetry, and wasn't tested for distortions or unstable vibrations. Its cell is converged to about 0.3% by its stress, with any steps made between relaxations in fixed cells.", "The space group and the ground state are the bulk crystal's, as are the sizes of the errors in the later notes, though their warnings about the method hold for the layer too.", "The remaining notes are on the crystal's structure and ground state.", "Nearly all the compounds of At from which the hull is built are copies of like elements' compounds, so a missing competing phase is likelier than usual.", "Spin–orbit coupling, left out unless a result names it, is strong in At. In our r²SCAN tests it raised four astatides' formation energies by 0.2 eV per At atom, lowered KAtF₄'s by as much, and narrowed the astatides' gaps by up to 0.9 eV."], "caution": "Some of these results are doubtful; see the notes after them.", "values": {"exfoliation_energy_meV_per_Å2": 15.2, "exfoliation_energy_meV_per_atom": 81, "layer_band_gap_eV": 1.42, "layer_gap_is_direct": true, "layer_valence_top_at": "k = (0.5, −0.5)", "layer_conduction_bottom_at": "k = (0.5, −0.5)", "layer_band_gap_hse06_eV": 1.94, "layer_band_gap_with_spin_orbit_eV": 1.29, "layer_ionisation_energy_eV": 4.37, "layer_electron_affinity_eV": 2.95, "layer_magnetic_order": "none", "layer_thickness_between_outermost_nuclei_Å": 3.99, "layer_strain_when_freed_percent": {"least": -3.0, "greatest": 0.5}, "layer_spacing_in_the_crystal_Å": 6.78, "shortest_contact_between_layers_Å": 3.96}, "structure": {"free_layer": {"layer_group_in_its_standard_setting": "cmme", "cell": {"a": 4.639, "b": 4.639, "gamma": 105.32}, "columns": ["element", "x", "y", "height_Å"], "atoms": [["Au", 0.0, 0.0, 0.0], ["Au", 0.5, 0.5, 0.0], ["At", 0.75, 0.25, -1.996], ["At", 0.25, 0.75, 1.996]], "relaxed_in": "r²SCAN+rVV10"}, "bulk_crystal": {"cell": {"a": 7.601, "b": 5.6, "c": 6.868, "beta": 99.1}, "sites": [["Au", "2a", 0, 0, 0], ["Au", "2b", 0, 0.5, 0], ["At", "4i", 0.2087, 0, 0.7129]], "relaxed_in": "r²SCAN+rVV10", "starting_structure": "a guess, made by putting other elements into another crystal's structure, with its cell estimated from like compounds, by learned potentials and a fit to DFT's volumes"}}, "ground_state": {"method": "r²SCAN+rVV10", "program": "dft", "energy_above_hull_meV_per_atom": 103, "magnetic_order": "none"}, "notes_on_the_results": {"notes": ["Where the edges lie is less sure than the gap, since other valleys may come close.", "In HSE06, by the DFT code, at the same positions and without spin–orbit coupling, the layer's gap is 1.94 eV, direct or nearly so. The crystal's gap in HSE06 is 1.10 eV.", "In the DFT code's r²SCAN+rVV10, the layer's gap is 1.29 eV with spin–orbit coupling and 1.42 eV without.", "The shortest contact between the crystal's layers is At–At, which may be partly a chemical bond, unlike those in the van der Waals crystals of our tests.", "The remaining notes are on the crystal's structure and ground state.", "Another structure of this formula, one built by analogy with a form of AuBr, in space group P4_2/ncm, lies 18 meV per atom below the crystal.", "At its size, the gap in r²SCAN+rVV10 is typically 20 to 40% too narrow, by our tests, and can be under half the real one."]}, "run_times": {"this_property": ["r²SCAN+rVV10 single point, 9 runs (4 atoms): from 15 s (24 k-points, cell with vacuum) to 44 s (294 k-points) on 4 vCPUs (Intel Xeon), summing to 4.0 min.", "r²SCAN+rVV10 relaxation in a fixed cell, 5 runs (4 atoms, 49 k-points, cell with vacuum): from 42 s (2 steps) to 77 s (4 steps) on 4 vCPUs (Intel Xeon), summing to 5.2 min.", "r²SCAN+rVV10 single point with band energies, 4 runs (4 atoms, cell with vacuum): from 16 s (24 k-points, bands at 4 k-points) to 36 s (25 k-points, bands at 43 k-points) on 4 vCPUs (Intel Xeon), summing to 1.8 min.", "HSE06 single point with band energies, 2 runs (4 atoms): 36 s (108 k-points, bands at 7 k-points) and 40 s (50 k-points, bands at 3 k-points) on 16 vCPUs (Intel Xeon).", "r²SCAN+rVV10+SOC single point with band energies (4 atoms, 24 k-points, bands at 9 k-points, cell with vacuum): 83 s on 4 vCPUs (Intel Xeon).", "r²SCAN+rVV10+SOC single point with band energies (4 atoms, 24 k-points, with a search for the band edges over many further k-points, cell with vacuum): 6.5 min on 16 vCPUs (Intel Xeon).", "Together these used 2.9 vCPU-hours."]}}